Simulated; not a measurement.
{"formula": "CaSbF5", "space_group": "P2_1/c", "property": "Mössbauer parameters", "of": {"nucleus": "121Sb"}, "method": {"name": "r²SCAN", "program": "dft", "known_error": "In our tests its isomer shifts missed 16 measured ones by 0.5 mm/s on average, and its quadrupole couplings missed 83 measured ones of various elements, three of them Sb's, by 10% in the median."}, "notes": ["The parameters are for atoms at rest. Velocities are for the γ ray of 37.13 keV. The coupling is eQVzz, for the ground level's tabulated quadrupole moment Q of −543 mb (Stone, IAEA, INDC(NDS)-0833, 2021).", "The isomer shift is against InSb, from the density at the nucleus by a straight line that is fitted to the measured shifts of 16 sites. In our tests that line put InSb itself at +0.47 mm/s, and not at zero. How well it ranks similar crystals hasn't been tested.", "Spin–orbit coupling is left out, which can move the gradients at and beside Sb. In our tests it moved some heavy elements' by next to nothing, and Bi's in Bi₂Se₃ by over half.", "The remaining notes are on the crystal's structure and ground state.", "The gap of a halide in r²SCAN is typically 25 to 35% too narrow, by our tests."], "caution": "The crystal's structure or ground state is in some doubt; see the notes after the results.", "values": {"sites": {"Sb": {"isomer_shift_mm_per_s": -7.11, "quadrupole_coupling_mm_per_s": 12.86, "Vzz_1e21_V_per_m2": -29.3, "asymmetry": 0.19, "Vzz_axis": "towards a neighbouring F"}}}, "structure": {"cell": {"a": 5.989, "b": 10.875, "c": 8.046, "beta": 129.18}, "sites": [["Ca", "4e", -0.0061, 0.0123, 0.2477], ["Sb", "4e", 0.4365, 0.748, 0.6577], ["F", "4e", 0.1459, 0.5989, 0.0607], ["F", "4e", 0.1655, 0.5922, 0.5933], ["F", "4e", 0.1413, 0.7335, 0.3415], ["F", "4e", 0.3889, 0.1156, 0.918], ["F", "4e", 0.4071, 0.1232, 0.4379]], "relaxed_in": "r²SCAN", "starting_structure": "a calculated one from the Alexandria database"}, "ground_state": {"method": "r²SCAN", "program": "dft", "energy_above_hull_meV_per_atom": 14, "magnetic_order": "none"}, "notes_on_the_results": {"notes": ["By Löwdin's projections, Sb's valence shell holds 1.77 s and 1.50 p electrons, of which the p orbital along the axis of Vzz holds 0.65 electrons, and the two across it 0.42 each on average. These counts move charge from anions to cations, so they compare only between sites with like neighbours, and to about 0.03 electron. In our tests such counts followed large changes of a gradient, but not always those of about 10%. In a few test crystals an s electron was worth about −19 mm/s of shift, and a p electron +1.", "The remaining notes are on the crystal's structure and ground state.", "The crystal's relaxation moved far from the starting structure.", "Started from a learned potential's guess instead, DFT relaxes the crystal into another form, with space group Cmcm and 13.82 Å³ per atom, which is 3 meV per atom lower."]}, "run_times": {"this_property": ["r²SCAN single point with electric field gradients (28 atoms, 96 k-points): 13 s on 16 vCPUs (AMD EPYC).", "r²SCAN single point (28 atoms, 96 k-points): 18 s on 16 vCPUs (AMD EPYC).", "Together these used 8.3 vCPU-minutes."]}}